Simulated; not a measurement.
{"formula": "NiF2", "space_group": "P4_2/mnm", "property": "sound speeds, the Debye temperature, and rough estimates of the thermal conductivity", "method": {"name": "Christoffel's equation for sound, starting from the crystal as relaxed in optB88-vdW", "program": "VASP 6.6.1", "in_general": "The elastic constants, from strained cells in the ground state's own method, give the speeds and the Debye temperature. Cahill's model gives the conductivity of a glass, and Slack's formula a rough one for the crystal, with no scattering calculated and the anharmonicity guessed from Poisson's ratio. In our test on 51 measured crystals, with r²SCAN's elastic constants, Slack's was typically off by a factor of 2.6, either way. The ground state's own program gives the stresses. Our own scripts fit the elastic constants to them, and apply the published formulas."}, "values": {"longitudinal_sound_speed_of_a_polycrystal_in_km/s": null, "shear_sound_speed_of_a_polycrystal_in_km/s": null, "Debye_mean_of_the_sound_speeds_in_km/s": null, "highest_sound_speed_in_any_direction_in_km/s": null, "lowest_sound_speed_in_any_direction_in_km/s": null, "acoustic_impedance_of_a_polycrystal_in_MRayl": null, "Debye_temperature_from_the_elastic_constants_in_K": null, "least_lattice_thermal_conductivity_at_300_K_by_Cahill's_model_in_W/(m_K)": null, "lattice_thermal_conductivity_at_300_K_by_Slack's_formula_in_W/(m_K)": null}, "structure": {"cell": {"a": 4.675, "c": 3.092}, "sites": [["Ni", "2a", 0, 0, 0], ["F", "4f", 0.3029, 0.3029, 0]], "relaxed_in": "optB88-vdW", "starting_structure": "a measured one from the Crystallography Open Database"}, "notes_on_the_results": {"notes": ["Sound, from the elastic constants by VASP's optB88-vdW: not settled. A strained cell lies 0.2 meV per atom lower than it would if its stress were linear in the strain, so the stresses give no reliable elastic constants. That can happen where a strain lets an open shell's orbitals or spins settle into another state, or where the crystal is near an instability."]}, "run_times": {"this_calculation": ["The learned potential PET-OMat, finite-difference Hessian to precondition DFT's relaxation, 5 runs (6 atoms): 8 to 10 s each on 4 vCPUs (AMD EPYC), summing to 44 s.", "VASP, optB88-vdW relaxation in a fixed cell for the elastic constants, 5 runs (6 atoms, 250 k-points, spin-polarised): from 62 s (2 steps) to 5.5 min (3 steps) on 16 vCPUs, summing to 15 min.", "Together these used 4.0 vCPU-hours."]}}